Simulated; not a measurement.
{"formula": "Y8Te4Se3S", "space_group": "R-3m", "property": "relaxed structure and formation energy", "method": {"name": "r²SCAN+rVV10", "program": "dft"}, "notes": ["A learned potential took the relaxation's first steps, and DFT finished it. No distortion of lower symmetry was looked for, except any that an order of spins or orbitals brings, so the crystal may be unstable against one.", "The values with spin–orbit coupling rest on a further run, with no atom moved. All the others leave it out.", "The hull is built from a list of measured and predicted phases of these elements, in the same method. Most of those were relaxed by a learned potential and then loosely by DFT, which in a few left the potential's cell as it was.", "In our tests the cohesive energies of 22 transition metals missed by 0.4 eV per atom on average, and a compound carries its elements' errors in proportion.", "The states at the Fermi level are averaged over about 0.1 eV.", "A label such as Y1 counts that element's sites, in the structure's order.", "Our list of phases has no other structure of this formula, so none was compared."], "values": {"formation_energy_eV_per_atom": -1.843, "energy_above_hull_meV_per_atom": 39, "cohesive_energy_eV_per_atom": 5.34, "band_gap_eV": 0.0, "states_at_fermi_level_per_eV_per_atom": 0.32, "unenhanced_sommerfeld_coefficient_mJ_per_K2_per_mol_of_atoms": 0.75, "density_g_per_cm3": 5.96, "volume_Å3_per_atom": 25.94, "magnetic_order": "none", "formation_energy_with_spin_orbit_eV_per_atom": -1.838, "band_gap_with_spin_orbit_eV": 0.0, "states_at_fermi_level_with_spin_orbit_per_eV_per_atom": 0.32, "dimensions_of_bonding": 3, "is_polar": false, "nearest_neighbours_Å": {"Y–S": 2.71, "Y–Se": 2.83, "Y–Te": 3.09}, "neighbours": {"Y1": "3 Se at 2.83 Å and 3 Te at 3.11 Å [YSe₃Te₃ octahedron, angles 84 to 95°]", "Y2": "1 S at 2.71 Å, 2 Se at 2.85 Å and 3 Te (2 at 3.09 and 1 at 3.22 Å) [YSSe₂Te₃ octahedron, angles 82 to 97°]", "Te1": "6 Y at 3.22 Å", "Te2": "6 Y (4 at 3.09 and 2 at 3.11 Å)", "Se": "6 Y (2 at 2.83 and 4 at 2.85 Å)", "S": "6 Y at 2.71 Å"}, "shortest_distances_of_other_pairs_Å": {"Y–Y": 3.7}, "lowest_mixture_of_other_formulas": [{"formula": "Y2TeSe", "space_group": "P6_3/mmc", "share_of_atoms": 0.75, "formation_energy_eV_per_atom": -1.85, "structure_is_by_analogy": true}, {"formula": "Y2TeS", "space_group": "P6_3/mmc", "share_of_atoms": 0.25, "formation_energy_eV_per_atom": -1.982, "structure_is_by_analogy": true}], "energy_above_that_mixture_meV_per_atom": 39}, "structure": {"cell": {"a": 8.31, "c": 20.818}, "sites": [["Y", "6c", 0, 0, 0.2384], ["Y", "18h", 0.1593, 0.8407, 0.5698], ["Te", "3a", 0, 0, 0], ["Te", "9e", 0.5, 0, 0], ["Se", "9d", 0.5, 0, 0.5], ["S", "3b", 0, 0, 0.5]], "relaxed_in": "r²SCAN+rVV10", "before_relaxation": {"source": "a calculated one from the Alexandria database", "space_group": "R-3m", "cell": {"a": 8.38, "c": 20.892}, "sites": [["Y", "6c", 0, 0, 0.2383], ["Y", "18h", 0.1591, 0.8409, 0.5698], ["Te", "3a", 0, 0, 0], ["Te", "9e", 0.5, 0, 0], ["Se", "9d", 0.5, 0, 0.5], ["S", "3b", 0, 0, 0.5]]}}, "notes_on_the_results": {"notes": ["Through its 3 Te and 3 Se, Y1 shares edges with 12 Y, and corners with 6 Y (Y–Se/Te–Y 180°). Through its 3 Te, 2 Se and 1 S, Y2 shares edges with 12 Y, and corners with 6 Y (Y–S/Se/Te–Y 180°).", "The formation energy is relative to hcp Y (ferromagnetic in r²SCAN+rVV10, unlike the real metal; the moments lower that metal by about 40 meV per Y atom), trigonal Te, trigonal Se and orthorhombic S₈.", "No lower state came from starting with parallel spins."], "on_the_method": {"known_error": "On compounds with a large volume per atom in our tests, it missed measured formation enthalpies by 0.06 eV per atom and volumes by 1.7% on average. Its competing phases and elements may have used any of our builds. Put on one zero, their energies agreed within 0.13 meV per atom in nine of ten, but about one magnetic run in fifty ended in another state."}}, "run_times": {"relaxation_and_ground_state": ["The learned potential PET-MAD, first guess at the structure, which DFT may not use (16 atoms): 13 s on 4 vCPUs (Intel Xeon).", "r²SCAN+rVV10 single point, 2 runs (16 atoms): 13 s (108 k-points, light settings) and 30 s (3×3×3 k-mesh, spin-polarised) on 4 vCPUs.", "r²SCAN+rVV10 single point, 3 runs (16 atoms): from 9 s (108 k-points, spin-polarised, light settings) to 20 s (8×8×8 k-mesh) on 16 vCPUs (AMD EPYC), summing to 39 s.", "r²SCAN+rVV10 relaxation (16 atoms, 98 k-points, 5 steps): 13 s on 16 vCPUs (AMD EPYC).", "r²SCAN+rVV10 single point with band energies (16 atoms, 5×5×5 k-mesh, bands at 65 k-points): 16 s on 16 vCPUs (Intel Xeon).", "r²SCAN+rVV10 single point with density of states (16 atoms, 4×4×4 k-mesh, 8×8×8 k-mesh for the density of states): 14 s on 16 vCPUs (AMD EPYC).", "r²SCAN+rVV10+SOC single point with density of states (16 atoms, 4×4×4 k-mesh, 8×8×8 k-mesh for the density of states): 36 s on 16 vCPUs (AMD EPYC).", "Together these used 35 vCPU-minutes."]}}